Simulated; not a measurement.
{"material": "amorphous SiO₂/largely crystalline HfO₂ with an oxide layer of 50% Gd and 50% Tm", "family": "dipole layers between amorphous silica and largely crystalline hafnia", "design": {"dopant": "Tm", "codopant": "Gd", "share": 50}, "added_cations_1e14_per_cm2": {"Gd": 3.63, "Tm": 3.63}, "method": "Learned potentials made this structure. NEP89 quenched the two films, and PET-MAD relaxed them, and then, with every mass set to 25 u, melted the middle of the stack at 5000 K, held it at 3200 K for 4.5 ps, cooled it to 1400 K in 9 ps and then to 100 K, and relaxed it. r²SCAN in VASP at 420 eV (PAW, Γ point, dipole correction) then relaxed it for up to 12 steps, towards 0.12 eV/Å. Atoms tagged 0 stayed where the potentials put them, and those tagged 2 moved as one body. A threshold shift is the vacuum step of a blank, which is the same stack with a layer of HfO₂, less this stack's. The learned potential is poor for open 4f shells, so it melted Y in place of Gd, and only the DFT relaxation tells the two apart. There Gd is trivalent, with its 4f electrons held in the core, so their levels are left out of the gap. The learned potential is poor for open 4f shells, so it melted Lu in place of Tm, and only the DFT relaxation tells the two apart. There Tm is trivalent, with its 4f electrons held in the core, so their levels are left out of the gap. Our DFT code has no PAW file of Eu, Gd or Yb with 4f in the core, so VASP calculated these cells. The undoped ones are our DFT code's.", "check_against_measurements": "This method missed its check: for six elements, differences between mean shifts were 0.32 V off, where 0.25 was allowed and predicting no change gives 0.44. That supports a large change's direction, and not its size. The other quantities are unchecked. Measured with Gd alone, in other stacks: about −0.35 V from a cap of unknown dose, though +0.11 V without the gate's silicon overlayer (Caraveo-Frescas et al., Applied Physics Letters, 2012). No measured shift was compared for Tm.", "limits": "There is no silicon channel, gate metal or fixed charge, and the layer was put at the interface by hand. The potentials have no explicit long-range electrostatics. PET-MAD's energies favour large dipoles more than r²SCAN's do, so it probably exaggerates differences between layers. The slab's free faces can set its gap. The melt's height is fixed by an assumed volume for each oxide, which the added thickness mostly repeats.", "note": "This is one small glass. Its step scatters from glass to glass by 0.6 to 1.2 V, depending on the layer, so only the mean of many is a prediction. A state's shares are of its weight inside VASP's PAW spheres, and another division would give other shares.", "caution": "Some of these results are doubtful; see the notes after them.", "zero_of_the_shifts": "The blank only adds HfO₂ to HfO₂, which should shift nothing, yet its vacuum step lies 0.26 ± 0.05 V from that of the stack with no layer, for an unknown cause. So the zero of these shifts is unsure by about that much, and those from the blank were mostly more negative than the measured ones.", "threshold_shift_of_all_cells_V": {"mean": -0.281, "standard_error": 0.082, "cells": 128, "mean_from_the_stack_with_no_layer": -0.016}, "r2SCAN": {"vacuum_step_hafnia_less_silica_eV": -1.02, "slab_gap_eV": 4.151, "highest_filled_state_shares": {"O": 0.87, "Si": 0.0, "Hf": 0.1, "Gd": 0.0, "Tm": 0.03}, "lowest_empty_state_shares": {"O": 0.14, "Si": 0.0, "Hf": 0.85, "Gd": 0.01, "Tm": 0.0}, "threshold_shift_V": -0.407, "largest_force_left_eV_per_angstrom": 0.149, "dopants": {"Gd": {"effective_coordination_number": 5.65, "oxygen_bond_angstrom": 2.323, "share_of_its_oxygens_on_Si": 0.11, "share_of_its_oxygens_on_Hf": 0.95}, "Tm": {"effective_coordination_number": 4.83, "oxygen_bond_angstrom": 2.173, "share_of_its_oxygens_on_Si": 0.65, "share_of_its_oxygens_on_Hf": 0.41}}, "Si_O_Si_bridges": 40, "oxygens_on_one_Si": 15, "O_O_bonds": 0}, "structure_from_the_learned_potentials": {"cell_angstrom": [10.5, 10.5, 29.0], "elements": "O Si Si Si O O O Si O O O Si Si O Si O Si Si Si O Si O O Si O O O Si Si O O O O O Si O O Si O O Si O O O O Si O O Si O O O O Si O Si O O O Si Si O O Si O O O O O O O O O O O O O O O Hf O O O Hf O O O Hf O O Hf O Hf O O O O Hf O O O Hf O O Hf O O Hf Hf Hf O O O Hf O Hf O O O O O Hf Hf Hf Hf O O O Hf Hf O O Hf O O O Hf Hf Hf O Hf O O O Gd O O Gd Tm Tm O O Gd O O O O Tm Gd O O O Tm O", "tags": "00111100000110111001000110100110001110100111110011010100111110001101111012212111111212121221211121122221122121122121221212122111122212221121222111111111111111111111", "positions_angstrom": [[3.377, 3.662, 5.89], [4.443, 4.417, 6.873], [7.336, 6.812, 8.893], [3.99, 0.456, 13.568], [9.656, 5.744, 16.439], [1.082, 8.322, 12.302], [4.053, 10.207, 8.338], [3.452, 9.07, 7.335], [10.32, 10.194, 5.703], [0.429, 7.787, 6.986], [9.6, 4.135, 7.201], [7.794, 7.314, 14.098], [3.678, 0.517, 9.67], [0.727, 4.237, 5.246], [2.694, 3.634, 16.461], [3.149, 10.205, 10.877], [0.103, 7.623, 11.224], [1.226, 7.245, 8.335], [0.24, 4.218, 8.32], [6.813, 7.453, 12.756], [5.361, 7.169, 6.818], [0.87, 9.965, 8.158], [9.397, 2.346, 5.212], [8.329, 9.33, 10.089], [0.565, 0.943, 10.241], [4.699, 8.564, 6.431], [7.203, 1.95, 11.744], [9.644, 3.925, 5.614], [10.428, 0.563, 8.833], [9.275, 8.639, 11.244], [8.943, 0.019, 9.241], [4.219, 6.012, 6.751], [7.773, 5.666, 7.845], [6.551, 6.678, 5.826], [1.722, 2.578, 13.565], [4.834, 6.573, 11.05], [10.407, 3.863, 9.887], [0.819, 9.331, 6.658], [5.286, 0.389, 12.583], [2.749, 7.837, 8.173], [1.814, 3.294, 6.092], [8.214, 8.141, 8.983], [3.229, 1.904, 13.23], [9.306, 7.122, 13.634], [2.909, 1.929, 9.362], [4.303, 5.253, 11.904], [6.019, 4.172, 6.481], [0.948, 5.666, 8.431], [6.223, 0.797, 11.332], [5.097, 1.502, 10.113], [9.992, 1.498, 7.58], [5.943, 4.934, 12.351], [1.41, 1.772, 5.682], [4.026, 3.026, 9.691], [2.364, 9.515, 6.207], [7.235, 5.285, 6.336], [7.529, 8.461, 15.175], [3.295, 5.742, 12.99], [0.663, 7.859, 9.717], [0.03, 4.399, 11.445], [6.354, 6.413, 11.64], [4.112, 3.984, 8.398], [5.928, 7.349, 8.346], [10.37, 1.303, 5.998], [7.349, 6.188, 10.393], [1.19, 3.704, 12.428], [1.483, 3.366, 7.69], [0.274, 6.018, 11.425], [6.918, 9.946, 10.704], [9.182, 4.318, 12.311], [3.937, 3.935, 10.992], [8.346, 4.826, 5.219], [6.919, 6.157, 17.883], [3.267, 5.267, 21.97], [10.266, 0.016, 21.967], [7.459, 1.084, 19.336], [6.765, 7.794, 21.78], [3.362, 7.313, 18.184], [1.174, 6.23, 14.862], [3.218, 5.522, 19.246], [4.941, 6.464, 20.117], [1.398, 1.472, 19.996], [6.268, 3.388, 14.861], [10.267, 3.793, 23.356], [1.893, 6.723, 20.217], [8.515, 2.499, 23.727], [0.774, 1.306, 13.481], [1.516, 1.13, 22.25], [2.193, 8.419, 15.994], [5.015, 7.752, 23.735], [3.267, 3.792, 23.353], [8.398, 6.517, 20.091], [5.018, 1.129, 22.25], [4.467, 3.922, 19.337], [8.409, 8.827, 19.144], [1.887, 3.354, 15.032], [3.265, 2.54, 21.766], [0.975, 6.708, 16.768], [4.849, 1.321, 20.251], [1.52, 4.939, 23.787], [3.266, 0.014, 21.964], [8.516, 6.385, 22.267], [1.515, 2.499, 23.721], [0.023, 6.162, 18.684], [8.763, 5.193, 18.256], [8.516, 10.196, 23.784], [10.267, 5.269, 21.974], [6.677, 7.587, 19.481], [10.265, 9.049, 23.362], [3.202, 8.541, 19.78], [4.864, 6.615, 15.689], [5.016, 2.498, 23.722], [10.259, 2.544, 21.769], [8.901, 2.308, 16.51], [5.017, 4.938, 23.785], [10.165, 7.924, 19.566], [10.257, 7.796, 21.781], [8.514, 7.753, 23.742], [3.559, 10.018, 18.254], [6.765, 2.542, 21.767], [5.224, 9.061, 20.096], [8.516, 1.132, 22.252], [5.807, 0.096, 18.904], [5.018, 6.381, 22.263], [6.768, 3.791, 23.355], [10.412, 8.409, 17.419], [1.287, 9.211, 19.496], [1.899, 3.995, 19.752], [5.558, 1.957, 16.025], [3.266, 9.047, 23.359], [6.768, 5.267, 21.972], [1.517, 10.194, 23.781], [0.159, 3.106, 19.723], [5.015, 10.194, 23.782], [1.514, 7.753, 23.734], [8.518, 4.94, 23.788], [6.088, 5.172, 16.079], [3.269, 2.299, 19.377], [6.766, 9.047, 23.361], [6.249, 8.938, 17.743], [1.516, 6.382, 22.264], [6.767, 0.014, 21.967], [3.264, 7.792, 21.779], [10.083, 3.334, 17.815], [1.377, 10.148, 17.409], [2.445, 2.346, 17.455], [5.104, 1.776, 17.937], [4.376, 8.507, 16.525], [1.335, 10.455, 11.939], [2.415, 7.535, 13.792], [2.288, 5.046, 17.241], [7.454, 5.764, 14.699], [6.615, 3.058, 19.534], [3.037, 9.674, 13.505], [9.068, 3.172, 14.785], [8.716, 3.87, 19.851], [4.322, 3.766, 16.269], [9.867, 5.234, 14.383], [8.38, 9.451, 16.894], [7.399, 3.677, 17.345], [9.966, 0.607, 16.802], [7.294, 0.99, 16.348], [7.5, 3.424, 13.151], [4.541, 0.499, 15.129]]}, "structure_after_r2SCAN": {"cell_angstrom": [10.5, 10.5, 29.0], "elements": "O Si Si Si O O O Si O O O Si Si O Si O Si Si Si O Si O O Si O O O Si Si O O O O O Si O O Si O O Si O O O O Si O O Si O O O O Si O Si O O O Si Si O O Si O O O O O O O O O O O O O O O Hf O O O Hf O O O Hf O O Hf O Hf O O O O Hf O O O Hf O O Hf O O Hf Hf Hf O O O Hf O Hf O O O O O Hf Hf Hf Hf O O O Hf Hf O O Hf O O O Hf Hf Hf O Hf O O O Gd O O Gd Tm Tm O O Gd O O O O Tm Gd O O O Tm O", "tags": "00111100000110111001000110100110001110100111110011010100111110001101111012212111111212121221211121122221122121122121221212122111122212221121222111111111111111111111", "positions_angstrom": [[3.377, 3.662, 5.89], [4.443, 4.417, 6.873], [7.336, 6.819, 8.874], [3.877, 0.439, 13.479], [9.303, 5.91, 16.227], [1.06, 8.272, 12.298], [4.053, 10.207, 8.338], [3.452, 9.07, 7.335], [10.32, 10.194, 5.703], [0.429, 7.787, 6.986], [9.6, 4.135, 7.201], [7.465, 7.438, 13.906], [3.582, 0.472, 9.66], [0.727, 4.237, 5.246], [2.394, 3.706, 16.317], [3.056, 10.162, 10.87], [0.056, 7.622, 11.217], [1.226, 7.245, 8.335], [0.24, 4.218, 8.32], [6.485, 7.567, 12.562], [5.361, 7.169, 6.818], [0.87, 9.965, 8.158], [9.397, 2.346, 5.212], [8.305, 9.353, 10.06], [0.54, 0.931, 10.254], [4.699, 8.564, 6.431], [7.122, 1.946, 11.635], [9.644, 3.925, 5.614], [10.428, 0.563, 8.833], [9.284, 8.714, 11.213], [8.927, 0.03, 9.205], [4.219, 6.012, 6.751], [7.773, 5.666, 7.845], [6.551, 6.678, 5.826], [1.463, 2.513, 13.46], [4.578, 6.508, 10.89], [10.31, 3.854, 9.837], [0.819, 9.331, 6.658], [5.191, 0.426, 12.516], [2.749, 7.837, 8.173], [1.814, 3.294, 6.092], [8.229, 8.133, 8.98], [2.892, 1.706, 12.986], [8.983, 7.229, 13.455], [2.831, 1.868, 9.26], [4.128, 5.171, 11.781], [6.019, 4.172, 6.481], [0.948, 5.666, 8.431], [6.146, 0.782, 11.258], [5.0, 1.477, 10.076], [9.992, 1.498, 7.58], [5.775, 4.961, 12.195], [1.41, 1.772, 5.682], [3.946, 2.955, 9.624], [2.364, 9.515, 6.207], [7.235, 5.285, 6.336], [7.175, 8.609, 14.944], [3.115, 5.568, 12.894], [0.642, 7.84, 9.716], [-0.149, 4.394, 11.378], [6.109, 6.454, 11.49], [4.112, 3.984, 8.398], [5.928, 7.349, 8.346], [10.37, 1.303, 5.998], [7.22, 6.205, 10.36], [0.96, 3.622, 12.329], [1.483, 3.366, 7.69], [0.149, 6.01, 11.425], [6.868, 9.944, 10.641], [8.953, 4.365, 12.156], [3.787, 3.821, 10.941], [8.346, 4.826, 5.219], [6.483, 6.227, 17.601], [2.838, 5.295, 21.714], [9.837, 0.044, 21.711], [7.087, 1.132, 19.156], [6.336, 7.822, 21.524], [2.926, 7.353, 17.937], [0.946, 6.233, 14.75], [2.793, 5.568, 19.031], [4.509, 6.539, 19.867], [0.964, 1.53, 19.731], [5.844, 3.6, 14.6], [9.838, 3.821, 23.1], [1.473, 6.76, 19.981], [8.086, 2.527, 23.471], [0.486, 1.254, 13.505], [1.087, 1.157, 21.994], [1.778, 8.492, 15.869], [4.586, 7.779, 23.479], [2.838, 3.819, 23.096], [7.957, 6.556, 19.831], [4.589, 1.156, 21.994], [4.027, 3.979, 19.153], [7.99, 8.869, 18.959], [1.717, 3.346, 14.857], [2.836, 2.568, 21.51], [0.654, 6.824, 16.619], [4.418, 1.35, 20.025], [1.091, 4.967, 23.53], [2.837, 0.041, 21.708], [8.087, 6.413, 22.011], [1.086, 2.527, 23.464], [-0.388, 6.232, 18.485], [8.374, 5.292, 17.984], [8.088, 10.224, 23.528], [9.838, 5.297, 21.718], [6.266, 7.643, 19.239], [9.836, 9.076, 23.106], [2.831, 8.557, 19.543], [4.373, 6.812, 15.285], [4.587, 2.526, 23.466], [9.83, 2.572, 21.512], [8.596, 2.419, 16.312], [4.588, 4.966, 23.529], [9.763, 7.988, 19.349], [9.828, 7.824, 21.525], [8.084, 7.78, 23.486], [3.198, 10.081, 18.069], [6.336, 2.57, 21.511], [4.834, 9.1, 19.874], [8.087, 1.16, 21.996], [5.421, 0.156, 18.727], [4.589, 6.408, 22.007], [6.339, 3.819, 23.099], [10.024, 8.498, 17.272], [0.914, 9.243, 19.341], [1.48, 4.051, 19.567], [5.354, 2.194, 15.905], [2.837, 9.075, 23.103], [6.339, 5.295, 21.716], [1.088, 10.222, 23.524], [-0.255, 3.19, 19.501], [4.586, 10.222, 23.525], [1.084, 7.78, 23.478], [8.089, 4.968, 23.532], [5.628, 5.384, 15.791], [2.86, 2.361, 19.212], [6.337, 9.074, 23.105], [5.858, 9.035, 17.526], [1.087, 6.41, 22.008], [6.338, 0.042, 21.711], [2.835, 7.82, 21.522], [9.725, 3.494, 17.589], [0.994, 10.266, 17.296], [2.12, 2.412, 17.283], [4.791, 1.845, 17.751], [3.997, 8.794, 16.211], [1.232, 10.434, 11.976], [2.404, 7.381, 13.781], [1.883, 5.087, 17.073], [7.086, 5.92, 14.518], [6.21, 3.151, 19.296], [3.114, 9.528, 13.59], [8.786, 3.299, 14.615], [8.32, 3.958, 19.58], [4.018, 3.955, 16.19], [9.605, 5.37, 14.196], [8.015, 9.58, 16.706], [7.008, 3.725, 17.057], [9.61, 0.745, 16.674], [7.013, 1.128, 16.064], [7.276, 3.466, 13.027], [4.338, 0.722, 15.031]]}, "notes_on_the_results": {"known_limit": "Where our DFT code holds a lanthanide's 4f shell in the core, it uses pslibrary's PAW files with an added f projector. That projector was set by agreement with VASP, so a repeat in VASP isn't wholly independent. "}, "run_times": ["melt and quench of 2 cells with the learned potential PET-MAD, 64 runs (164 atoms): 3,252 to 5,712 s each on 4 vCPUs (AMD EPYC, Intel Xeon).", "r²SCAN relaxation in VASP, 128 runs (164 atoms): 1,380 to 11,804 s each on 16 vCPUs (AMD EPYC, Intel Xeon).", "HSE06 single point in VASP, 4 runs (164 atoms): 1,364 to 2,276 s each on 16 vCPUs (AMD EPYC)."]}